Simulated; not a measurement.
{"formula": "Cu2CdGeSe2S2", "space_group": "Fmm2", "property": "point defect", "of": {"defect": "N on Se's site"}, "method": {"name": "r²SCAN supercell at one k-point, searched from several starting structures in PBEsol, corrected for its size, and set against HSE06's band edges", "program": "VASP 6.6.1, with our DFT code for the band edges and the permittivity, and pydefect 0.10.1 for the correction", "known_error": "Twenty-four acceptors' levels were 0.26 eV from measured ones on average, and mostly too deep; formation energies were 0.5 eV off for Schottky and Frenkel pairs, nearly all in halides, and a like calculation of neutral oxygen vacancies was 0.8 eV off."}, "notes": ["Charges from +1 to −1 were calculated, in a supercell of 48 atoms whose images lie 10.4 Å apart. There, at one mean-value k-point, away from Γ, VASP relaxed eight defect structures with PBEsol, and then, with r²SCAN, the best at each charge that the defect held. A relaxation stops, often at its first step in the second functional, once it is predicted to gain under 4 meV more in the first or 8 meV in the second, and that gain is counted. One that runs out of steps may have up to 50 meV left. The size correction (after Kumagai and Oba) uses a static permittivity of 11.3 to 11.8 by axis, from our DFT code's perturbation theory with r²SCAN. That functional gives this crystal a direct gap of only 0.48 eV, so the permittivity is a rough one, from a coarse k-mesh that avoids the points of high symmetry.", "N₂ is taken as no richer than at 1000 K and 1 bar, and all else is at 0 K.", "The remaining notes are on the crystal's structure and ground state.", "r²SCAN puts Cu's and Ag's filled d levels too high, so such a compound's gap is typically 0.6 to 1.1 eV too narrow, and can close."], "caution": "Some of these results are doubtful; see the notes after them.", "structure": {"cell": {"a": 7.944, "b": 7.976, "c": 10.792}, "sites": [["Cu", "8b", 0.25, 0.25, 0], ["Cd", "4a", 0, 0, 0.228], ["Ge", "4a", 0, 0, 0.7329], ["Se", "8c", 0, 0.2324, 0.8714], ["S", "8d", 0.2248, 0, 0.6024]], "relaxed_in": "r²SCAN", "starting_structure": "a calculated one from the Open Quantum Materials Database"}, "values": {"host_band_gap_eV": 1.22, "stable_charges": [0, -1], "transition_levels": [{"charges": "0/-1", "above_valence_band_eV": 0.08, "below_conduction_band_eV": 1.14, "kind": "probably a shallow acceptor"}], "formation_energy_with_fermi_level_at_valence_band_top_eV": {"0": 3.18, "-1": 3.26}, "formation_energy_with_fermi_level_in_mid_gap_eV": 2.65, "growth_for_these_energies": {"favours_the_defect": "most", "chemical_potentials_from_elements_at_0_K_eV": {"N": -1.03, "Se": -0.48}, "in_equilibrium_with": ["the phases into which the crystal would decompose, in its place", "elemental Ge", "N₂ gas at 1000 K and 1 bar", "solid GeSe₂ from the Materials Project"]}, "unpaired_electrons": {"0": 1, "-1": 0}}, "ground_state": {"method": "r²SCAN", "program": "our DFT code", "energy_above_hull_meV_per_atom": 16, "magnetic_order": "none"}, "notes_on_the_results": {"notes": ["Aligned by the mean electrostatic potential, HSE06's valence-band top lies 0.59 eV below r²SCAN's, and its conduction-band bottom 0.13 eV above r²SCAN's, whose gap is 0.49 eV with the supercell's settings. Unless it is said below, a deep level stays put while those edges move, so its depth changes by that edge's shift.", "At a charge of 0 the hole has a wide orbital made of the band's own states, so that hole's energy is counted from the valence-band top, and moves with it from r²SCAN to HSE06.", "At a charge of −1, it has 1 Ge at 1.83 Å, 2 Cu at 1.98 Å and 1 Cd at 2.21 Å, where Se had 1 Ge at 2.38 Å, 2 Cu at 2.43 Å and 1 Cd at 2.64 Å. At a charge of 0, with one unpaired electron and 40% of the atoms' spin on two Cu and one N, it has 1 Ge at 1.84 Å, 2 Cu at 1.97 Å and 1 Cd at 2.23 Å, where Se had 1 Ge at 2.38 Å, 2 Cu at 2.43 Å and 1 Cd at 2.64 Å.", "These energies put the crystal 16 meV per atom above its competing phases of other formulas, which is within the functional's error, so it is taken as level with them, which narrows the chemical potentials' range or fixes them.", "The level (0/−1) is probably shallow, since nearly all of its depth is the correction for the cell's size. Only the nearest neighbours are listed, so longer bonds may be left out."]}, "run_times": {"this_property": ["Our DFT code, r²SCAN single point (8 atoms, 4×4×4 k-mesh): 10 s on 4 vCPUs (Intel Xeon).", "Our DFT code, HSE06 single point with band energies (8 atoms, 5×5×5 k-mesh, bands at 2 k-points): 1.7 min on 16 vCPUs (Intel Xeon).", "Our DFT code, r²SCAN single point with band energies (8 atoms, 5×5×5 k-mesh, bands at 4 k-points): 13 s on 4 vCPUs (Intel Xeon).", "Our DFT code, r²SCAN DFPT permittivity and Born charges with their ground state (8 atoms, 4×4×4 k-mesh): 14 min on 4 vCPUs (Intel Xeon).", "Our DFT code, r²SCAN DFPT Γ-point phonons with their ground state (8 atoms, 4×4×4 k-mesh): 67 s on 16 vCPUs (Intel Xeon).", "pydefect, finite-size charge corrections, 7 runs: 2 to 3 s each on 4 vCPUs, summing to 15 s.", "Its runs, timed or not, include those on the perfect crystal, and any on an element, but not those behind its hull of competing phases."]}}